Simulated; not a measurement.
{"formula": "Cs2KMg2Br7", "space_group": "I4/mmm", "property": "refractive index and optical absorption", "method": {"name": "r²SCAN+rVV10 by independent particles, moved to HSE06's gap, without excitons, local fields, phonons or spin–orbit coupling", "program": "dft", "known_error": "In our tests on 54 crystals with direct gaps over 1.2 eV, it missed the refractive index measured below the gap by 3% on average, while Abbe numbers were about a quarter too high, and absorption near the edge was often only half the measured."}, "notes": ["The onsets rest on HSE06's gap, which is too narrow in such halides, and leave out excitons, which lower a real edge and so take back part of that error. In our tests on five, that gap lay from 1.5 eV under the measured edge of absorption to 0.3 above it.", "The remaining notes are on the crystal's structure and ground state.", "The gap of a halide in r²SCAN+rVV10 is typically 25 to 35% too narrow, by our tests."], "caution": "Some of these results are doubtful; see the notes after them.", "structure": {"cell": {"a": 5.316, "c": 27.928}, "sites": [["Cs", "4e", 0, 0, 0.1811], ["K", "2a", 0, 0, 0], ["Mg", "4e", 0, 0, 0.4043], ["Br", "2b", 0, 0, 0.5], ["Br", "4e", 0, 0, 0.31], ["Br", "8g", 0, 0.5, 0.0905]], "relaxed_in": "r²SCAN+rVV10", "starting_structure": "a calculated one from the Alexandria database"}, "values": {"refractive_index_at_long_wavelengths": 1.76, "electronic_permittivity": 3.09, "refractive_index_at_589_nm": 1.79, "birefringence_at_long_wavelengths": 0.003, "birefringence_at_589_nm": 0.003, "abbe_number": 35, "onset_of_direct_absorption_at_1_per_μm_eV": 4.88, "onset_above_band_gap_eV": 0.39, "onset_of_direct_absorption_at_10_per_μm_eV": 6.23, "direct_absorption_at_589_nm_per_μm": 0, "efficiency_of_an_ideal_solar_cell_0.5_μm_thick_by_direct_absorption_percent": 0.0}, "ground_state": {"method": "r²SCAN+rVV10", "program": "dft", "energy_above_hull_meV_per_atom": 45, "magnetic_order": "none"}, "notes_on_the_results": {"notes": ["Every transition is moved up by 0.42 eV, which makes the least direct gap 4.87 eV, as in HSE06. The band gap in HSE06 is 4.50 eV, and without phonons nothing is absorbed between the two.", "The transition across r²SCAN+rVV10's least direct gap, at Γ, is allowed: its Kane energy 2|p|²/m is 3.98 eV, as a mean over polarisations (6.0 across c and 0.00 along c). That is summed over the 2 transitions within about 0.03 eV of the lowest. Another strong transition lies only 0.05 eV higher, and isn't counted.", "The polarisations' onsets lie close together: their spread, from where one reaches 1 per μm to where all do, is 0.04 eV.", "Up to 12 eV, the mean ε₂, smoothed by 0.1 eV, has a peak of 5.6 at 8.6 eV.", "Spin–orbit coupling, which is left out, narrows the band gap by 0.08 eV, and may move the onsets by as much."]}, "run_times": {"this_property": ["HSE06 single point with band energies (12 atoms, 25 k-points, bands at 4 k-points): 20 s on 16 vCPUs (Intel Xeon).", "r²SCAN+rVV10 single point with independent-particle optics (12 atoms, 49 k-points, 117 bands, k·p interpolation between the k-points): 72 s on 4 vCPUs (Intel Xeon).", "r²SCAN+rVV10 single point with independent-particle optics (12 atoms, 49 k-points, 1 k-point for the optics, 33 empty bands): 35 s on 4 vCPUs (Intel Xeon).", "Together these used 12 vCPU-minutes."]}}